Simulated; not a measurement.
{"formula": "ScHf4Al", "space_group": "C2/m", "property": "orbital make-up of the electronic states", "method": {"name": "r²SCAN, with Löwdin's projections of the states", "program": "our DFT code", "known_error": "In our tests on 61 crystals, our DFT code and VASP agreed within 0.05 eV on a centre and 1 point on a share nine times in ten, but another choice of orbitals often changes a share by 10 to 60% of itself, and typically moves a centre by 0.1 eV, or by 0.3 for an early metal's d and 0.7 for a metal's p."}, "notes": ["Our DFT code projects the states on free atoms' orbitals, made orthogonal by Löwdin's method, and our own script averages over energy, so counts and shares are approximate.", "A shell's centre is the mean energy of the middle 80% of its filled states, over all its element's atoms, and its marks are the means around their 10% and 90% points. Its count includes its share of the bonds, so a formally empty shell has one too.", "Energies are from the Fermi level, and states are counted down to −17 eV. A shell may have gaps between its marks, so its centre is a mean and needn't be a level. Weight in a distant band can pull a mark far out, and the centre too.", "Densities of states are of both spins, and are converged to about 5%, except beside narrow peaks and in dips. Those at the Fermi level are averaged over about 0.1 eV, so beside a steep edge they take in its tail.", "The rest of the states lies in shells that aren't named, such as most elements' outer s, or in no orbital, as between the atoms. Most metals' empty p shells aren't projected on, so their neighbours' counts and shares take in part of that weight.", "The d shell of Sc is wide enough to take in part of the neighbours' states, so its weight in the filled states and at the Fermi level can be too high.", "These states are calculated without spin–orbit coupling, which would split Hf 5d."], "structure": {"cell": {"a": 5.35, "b": 9.416, "c": 5.341, "beta": 108.68}, "sites": [["Sc", "2a", 0, 0, 0], ["Hf", "4g", 0, 0.3397, 0], ["Hf", "4h", 0, 0.1705, 0.5], ["Al", "2d", 0, 0.5, 0.5]], "relaxed_in": "r²SCAN", "starting_structure": "a calculated one from the Alexandria database"}, "values": {"filled_shells": {"Sc 3d": {"electrons_per_atom": 1.8, "centre_eV": -1.39, "lower_mark_eV": -3.4, "upper_mark_eV": -0.3}, "Hf 5d": {"electrons_per_atom": 3.1, "centre_eV": -1.44, "lower_mark_eV": -3.5, "upper_mark_eV": -0.3}, "Al 3p": {"electrons_per_atom": 2.5, "centre_eV": -2.41, "lower_mark_eV": -4.5, "upper_mark_eV": -0.6}}, "states_at_the_fermi_level_per_eV_per_atom": 0.72, "mean_states_per_eV_per_atom_in_ranges_from_the_fermi_level": {"−1.5 to 0 eV": 1.09, "−0.3 to 0 eV": 0.99, "0 to 0.3 eV": 0.7, "0 to 1.5 eV": 0.98}, "shares_at_the_fermi_level_percent": {"Hf 5d": 70, "Sc 3d": 13, "Al 3p": 6, "the rest": 12}, "states_at_the_fermi_level_per_eV_per_atom_of_its_element": {"Sc 3d": 0.57, "Hf 5d": 0.76, "Al 3p": 0.24}}, "ground_state": {"method": "r²SCAN", "program": "our DFT code", "energy_above_hull_meV_per_atom": 98, "magnetic_order": "none"}, "notes_on_the_results": {"notes": ["Within 1.5 eV of the Fermi level the density of states, per eV and atom and averaged over about 0.1 eV, is highest (1.25) at +0.60 eV. Within 1.5 eV of the Fermi level it is lowest (0.67) at +0.10 eV."]}, "run_times": {"this_property": ["Our DFT code, r²SCAN single point with density of states (6 atoms, 448 k-points, 2,925-point k-mesh for the density of states): 63 s on 16 vCPUs (Intel Xeon)."]}}